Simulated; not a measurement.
{"material": "amorphous SiO₂/largely crystalline HfO₂ with an oxide layer of 50% Ba and 50% Po", "family": "dipole layers between amorphous silica and largely crystalline hafnia", "design": {"dopant": "Ba", "codopant": "Po", "share": 50}, "added_cations_1e14_per_cm2": {"Ba": 3.63, "Po": 3.63}, "method": "Learned potentials made this structure. NEP89 quenched the two films, and PET-MAD relaxed them, and then, with every mass set to 25 u, melted the middle of the stack at 5000 K, held it at 3200 K for 4.5 ps, cooled it to 1400 K in 9 ps and then to 100 K, and relaxed it. r²SCAN at 500 eV (PAW, Γ point, dipole correction) then relaxed it for up to 12 steps, towards 0.12 eV/Å. Atoms tagged 0 stayed where the potentials put them, and those tagged 2 moved as one body. The undoped stacks' and crystalline oxides' values were calculated beforehand in the DFT code, with the same PAW files. A threshold shift is the vacuum step of a blank, which is the same stack with a layer of HfO₂, less this stack's.", "check_against_measurements": "This method missed its check: for six elements, differences between mean shifts were 0.32 V off, where 0.25 was allowed and predicting no change gives 0.44. That supports a large change's direction, and not its size. The other quantities are unchecked. No measured shift was compared for Ba. No measured shift was compared for Po.", "limits": "There is no silicon channel, gate metal or fixed charge, and the layer was put at the interface by hand. The potentials have no explicit long-range electrostatics. PET-MAD's energies favour large dipoles more than r²SCAN's do, so it probably exaggerates differences between layers. The slab's free faces can set its gap. The melt's height is fixed by an assumed volume for each oxide, which the added thickness mostly repeats.", "note": "This is one small glass. Its step scatters from glass to glass by 0.6 to 1.2 V, depending on the layer, so only the mean of many is a prediction. A state's shares are as the DFT code divides it among the atoms, and another division would give other shares.", "zero_of_the_shifts": "The blank only adds HfO₂ to HfO₂, which should shift nothing, yet its vacuum step lies 0.26 ± 0.05 V from that of the stack with no layer, for an unknown cause. So the zero of these shifts is unsure by about that much, and those from the blank were mostly more negative than the measured ones.", "threshold_shift_of_all_cells_V": {"mean": -1.152, "standard_error": 0.073, "cells": 127, "mean_from_the_stack_with_no_layer": -0.888}, "r2SCAN": {"vacuum_step_hafnia_less_silica_eV": -0.906, "slab_gap_eV": 3.308, "highest_filled_state_shares": {"O": 0.93, "Si": 0.0, "Hf": 0.06, "Ba": 0.0, "Po": 0.0}, "lowest_empty_state_shares": {"O": 0.47, "Si": 0.03, "Hf": 0.02, "Ba": 0.01, "Po": 0.47}, "threshold_shift_V": -0.769, "largest_force_left_eV_per_angstrom": 0.088, "dopants": {"Ba": {"effective_coordination_number": 6.89, "oxygen_bond_angstrom": 2.777, "share_of_its_oxygens_on_Si": 0.4, "share_of_its_oxygens_on_Hf": 0.64}, "Po": {"effective_coordination_number": 4.11, "oxygen_bond_angstrom": 2.126, "share_of_its_oxygens_on_Si": 0.47, "share_of_its_oxygens_on_Hf": 0.4}}, "Si_O_Si_bridges": 41, "oxygens_on_one_Si": 14, "O_O_bonds": 0}, "structure_from_the_learned_potentials": {"cell_angstrom": [10.5, 10.5, 30.0], "elements": "O O O Si O O O Si Si Si O O O O Si O O O O O O O O O O Si Si O O O Si Si O Si O O Si O O O Si Si Si O Si O O Si O O O O O O O O Si O Si O O Si Si O Si O Si Si O Si O O O Hf O O Hf O O Hf O O O Hf O O Hf Hf Hf O O Hf Hf O O O Hf Hf O O O O O O O Hf O Hf Hf Hf O O O O O O O Hf O O Hf O O Hf O Hf O O O Hf Hf O Hf O O O O O O O O Hf Hf O O Ba O Ba O O Po O Po Ba O O O O Po Po O O O Ba", "tags": "10011101101011011000001010011010111000100000101001110010001011000011011122122111111212222111221121222212211112121222111122112111111121211222212111111111111111111111", "positions_angstrom": [[6.245, 2.179, 11.927], [8.244, 7.063, 5.31], [1.873, 1.411, 7.129], [2.729, 5.402, 14.55], [8.603, 8.239, 11.328], [2.34, 5.613, 12.939], [1.326, 9.439, 7.398], [5.326, 5.347, 9.392], [9.818, 2.656, 9.774], [7.905, 9.722, 8.606], [1.807, 2.797, 12.987], [9.821, 8.393, 6.588], [8.872, 1.024, 17.714], [2.959, 1.199, 11.45], [4.308, 3.884, 6.519], [0.856, 7.551, 12.101], [5.003, 6.983, 9.829], [9.495, 9.501, 8.935], [7.973, 9.884, 5.395], [5.726, 4.216, 5.795], [7.394, 2.097, 5.662], [3.8, 10.243, 7.624], [6.793, 4.856, 12.935], [7.485, 3.846, 7.712], [4.877, 4.507, 10.688], [7.238, 3.66, 6.099], [0.405, 1.994, 6.879], [0.667, 2.423, 10.653], [0.486, 1.878, 15.095], [1.698, 5.361, 7.865], [7.411, 9.276, 11.424], [2.68, 9.256, 8.246], [2.056, 3.992, 15.192], [4.764, 8.228, 10.886], [8.593, 1.914, 10.549], [7.784, 0.582, 7.725], [1.443, 4.853, 6.335], [3.001, 4.612, 5.824], [5.706, 2.219, 20.353], [8.394, 4.509, 5.32], [8.338, 4.94, 8.57], [3.43, 1.327, 7.519], [1.965, 6.646, 8.804], [0.536, 7.417, 8.862], [7.814, 1.782, 11.985], [4.382, 4.26, 8.122], [9.361, 4.245, 9.63], [0.031, 8.687, 7.991], [7.431, 8.528, 7.567], [2.262, 10.051, 9.612], [6.035, 8.514, 11.905], [8.628, 2.463, 13.212], [0.649, 3.451, 6.242], [0.347, 5.81, 5.532], [7.073, 9.816, 9.94], [4.195, 2.248, 6.432], [9.213, 5.822, 5.847], [9.158, 5.789, 7.474], [4.851, 3.016, 19.15], [9.852, 1.128, 5.998], [2.28, 6.149, 10.308], [1.437, 1.694, 11.881], [8.248, 0.815, 6.171], [3.086, 7.684, 8.186], [8.273, 8.459, 6.152], [10.147, 2.132, 8.274], [2.252, 6.778, 11.818], [3.494, 0.547, 10.072], [3.798, 1.894, 8.991], [1.963, 2.463, 14.577], [3.495, 7.845, 11.843], [0.589, 0.472, 12.556], [9.334, 1.014, 22.414], [5.41, 9.85, 23.115], [8.647, 3.781, 19.063], [4.136, 2.708, 24.312], [5.609, 6.171, 22.802], [5.211, 6.712, 20.677], [9.659, 7.952, 22.031], [2.597, 4.195, 20.534], [10.102, 5.872, 20.57], [7.495, 6.072, 19.085], [4.331, 5.096, 14.458], [3.03, 7.733, 24.059], [0.19, 9.685, 15.723], [1.242, 4.384, 22.619], [5.503, 2.638, 22.772], [7.964, 0.971, 23.95], [0.572, 6.38, 22.602], [7.823, 9.536, 19.475], [2.743, 7.494, 18.681], [6.808, 7.718, 19.996], [2.79, 4.387, 23.922], [3.59, 9.688, 24.507], [9.11, 3.79, 22.128], [7.516, 6.657, 21.744], [0.171, 2.582, 22.879], [2.136, 0.671, 20.118], [6.209, 8.119, 23.604], [7.058, 5.958, 24.299], [3.996, 4.291, 22.276], [6.524, 4.356, 22.395], [3.343, 2.334, 19.29], [8.924, 9.492, 23.912], [1.335, 8.328, 23.149], [0.958, 6.555, 19.083], [5.65, 8.21, 18.437], [7.186, 1.858, 16.726], [8.408, 4.924, 20.613], [8.185, 7.592, 23.474], [4.009, 10.209, 19.538], [9.332, 2.641, 24.432], [5.773, 3.059, 17.819], [1.659, 2.717, 24.484], [1.76, 6.142, 24.363], [1.314, 0.725, 22.944], [1.242, 0.478, 18.37], [6.608, 9.186, 16.813], [2.133, 9.318, 20.937], [5.092, 8.909, 15.711], [10.421, 9.821, 22.351], [4.063, 7.761, 22.401], [1.73, 4.747, 18.838], [5.962, 0.243, 19.808], [6.347, 0.028, 24.69], [7.796, 4.143, 14.59], [9.341, 5.622, 14.39], [0.08, 8.271, 18.121], [8.623, 3.353, 16.354], [3.668, 8.184, 20.334], [8.294, 5.08, 17.513], [4.41, 4.51, 19.562], [8.096, 4.284, 23.797], [3.1, 1.418, 14.946], [6.627, 0.909, 22.386], [2.08, 6.306, 20.964], [6.083, 0.428, 17.831], [6.857, 2.723, 24.28], [9.488, 6.017, 23.81], [4.013, 0.911, 22.436], [4.215, 5.999, 24.321], [9.763, 10.068, 18.683], [2.889, 1.107, 24.083], [1.417, 2.492, 20.953], [7.718, 0.116, 12.328], [4.6, 5.891, 17.139], [6.427, 2.682, 14.984], [5.195, 0.29, 13.883], [10.458, 10.487, 20.457], [7.021, 5.36, 16.022], [9.809, 0.372, 14.242], [5.771, 9.228, 21.124], [5.082, 3.902, 12.669], [2.733, 9.483, 16.751], [6.974, 5.576, 9.27], [8.213, 7.919, 16.66], [2.379, 6.611, 15.532], [4.557, 9.811, 10.367], [9.482, 6.781, 12.552], [10.065, 7.581, 15.91], [7.353, 0.169, 15.568], [9.332, 8.275, 13.912], [10.133, 5.775, 17.505], [0.445, 2.884, 17.59]]}, "structure_after_r2SCAN": {"cell_angstrom": [10.5, 10.5, 30.0], "elements": "O O O Si O O O Si Si Si O O O O Si O O O O O O O O O O Si Si O O O Si Si O Si O O Si O O O Si Si Si O Si O O Si O O O O O O O O Si O Si O O Si Si O Si O Si Si O Si O O O Hf O O Hf O O Hf O O O Hf O O Hf Hf Hf O O Hf Hf O O O Hf Hf O O O O O O O Hf O Hf Hf Hf O O O O O O O Hf O O Hf O O Hf O Hf O O O Hf Hf O Hf O O O O O O O O Hf Hf O O Ba O Ba O O Po O Po Ba O O O O Po Po O O O Ba", "tags": "10011101101011011000001010011010111000100000101001110010001011000011011122122111111212222111221121222212211112121222111122112111111121211222212111111111111111111111", "positions_angstrom": [[6.392, 2.148, 11.936], [8.244, 7.063, 5.31], [1.873, 1.411, 7.129], [2.918, 5.388, 14.503], [8.643, 8.175, 11.268], [2.506, 5.596, 12.908], [1.326, 9.439, 7.398], [5.343, 5.365, 9.389], [9.862, 2.668, 9.763], [7.905, 9.722, 8.606], [1.828, 2.847, 12.922], [9.821, 8.393, 6.588], [9.348, 0.964, 17.568], [3.04, 1.247, 11.424], [4.308, 3.884, 6.519], [0.995, 7.556, 12.138], [5.038, 7.009, 9.789], [9.495, 9.501, 8.935], [7.973, 9.884, 5.395], [5.726, 4.216, 5.795], [7.394, 2.097, 5.662], [3.8, 10.243, 7.624], [6.983, 4.829, 12.874], [7.485, 3.846, 7.712], [4.936, 4.559, 10.721], [7.238, 3.66, 6.099], [0.405, 1.994, 6.879], [0.723, 2.453, 10.615], [0.743, 1.785, 15.071], [1.698, 5.361, 7.865], [7.495, 9.246, 11.404], [2.68, 9.256, 8.246], [2.223, 3.999, 15.131], [4.839, 8.244, 10.868], [8.657, 1.867, 10.491], [7.784, 0.582, 7.725], [1.443, 4.853, 6.335], [3.001, 4.612, 5.824], [6.199, 2.144, 20.214], [8.394, 4.509, 5.32], [8.338, 4.94, 8.57], [3.43, 1.327, 7.519], [1.965, 6.646, 8.804], [0.536, 7.417, 8.862], [7.959, 1.727, 11.955], [4.382, 4.26, 8.122], [9.367, 4.247, 9.629], [0.031, 8.687, 7.991], [7.431, 8.528, 7.567], [2.291, 10.048, 9.621], [6.102, 8.525, 11.898], [8.837, 2.432, 13.111], [0.649, 3.451, 6.242], [0.347, 5.81, 5.532], [7.095, 9.821, 9.947], [4.195, 2.248, 6.432], [9.213, 5.822, 5.847], [9.158, 5.789, 7.474], [5.326, 2.932, 19.031], [9.852, 1.128, 5.998], [2.316, 6.143, 10.295], [1.505, 1.711, 11.834], [8.248, 0.815, 6.171], [3.086, 7.684, 8.186], [8.273, 8.459, 6.152], [10.147, 2.132, 8.274], [2.363, 6.767, 11.807], [3.531, 0.546, 10.067], [3.798, 1.894, 8.991], [2.128, 2.48, 14.48], [3.598, 7.828, 11.833], [0.722, 0.447, 12.475], [9.833, 0.909, 22.228], [5.91, 9.745, 22.929], [9.066, 3.701, 18.863], [4.636, 2.603, 24.126], [6.109, 6.066, 22.616], [5.73, 6.637, 20.485], [10.16, 7.848, 21.829], [3.073, 4.113, 20.385], [10.591, 5.746, 20.356], [7.98, 5.994, 18.919], [4.518, 5.06, 14.393], [3.529, 7.628, 23.873], [0.554, 9.584, 15.607], [1.741, 4.279, 22.433], [6.003, 2.533, 22.586], [8.463, 0.866, 23.764], [1.072, 6.275, 22.416], [8.331, 9.459, 19.307], [3.254, 7.41, 18.522], [7.332, 7.637, 19.832], [3.289, 4.282, 23.736], [4.09, 9.583, 24.321], [9.615, 3.693, 21.936], [8.024, 6.553, 21.55], [0.671, 2.477, 22.693], [2.63, 0.578, 19.948], [6.708, 8.014, 23.418], [7.558, 5.853, 24.114], [4.495, 4.186, 22.09], [7.024, 4.251, 22.209], [3.834, 2.241, 19.152], [9.423, 9.387, 23.726], [1.835, 8.224, 22.963], [1.469, 6.456, 18.917], [6.13, 8.134, 18.285], [7.634, 1.794, 16.623], [8.878, 4.826, 20.442], [8.684, 7.488, 23.288], [4.514, 10.145, 19.369], [9.832, 2.536, 24.246], [6.244, 2.973, 17.703], [2.158, 2.612, 24.298], [2.26, 6.037, 24.177], [1.813, 0.62, 22.758], [1.727, 0.39, 18.191], [7.035, 9.084, 16.661], [2.639, 9.225, 20.754], [5.508, 8.861, 15.564], [10.92, 9.716, 22.165], [4.563, 7.656, 22.215], [2.266, 4.682, 18.634], [6.469, 0.17, 19.667], [6.847, -0.077, 24.504], [8.084, 4.071, 14.456], [9.616, 5.562, 14.264], [0.609, 8.172, 17.906], [9.017, 3.302, 16.172], [4.208, 8.136, 20.158], [8.718, 5.027, 17.333], [4.89, 4.426, 19.427], [8.595, 4.179, 23.611], [3.373, 1.527, 14.742], [7.126, 0.804, 22.2], [2.555, 6.194, 20.783], [6.57, 0.33, 17.686], [7.357, 2.618, 24.094], [9.988, 5.912, 23.624], [4.513, 0.806, 22.25], [4.714, 5.894, 24.135], [10.26, 9.98, 18.484], [3.388, 1.002, 23.897], [1.873, 2.406, 20.743], [7.87, 0.071, 12.305], [4.994, 5.765, 17.063], [6.753, 2.589, 14.92], [5.457, 0.325, 13.877], [10.947, 10.368, 20.256], [7.342, 5.28, 15.916], [10.055, 0.264, 14.245], [6.258, 9.134, 20.936], [5.273, 3.886, 12.645], [3.119, 9.316, 16.619], [6.989, 5.586, 9.263], [8.65, 7.802, 16.611], [2.591, 6.627, 15.464], [4.597, 9.814, 10.351], [9.621, 6.8, 12.508], [10.479, 7.46, 15.812], [7.85, 0.095, 15.445], [9.496, 8.261, 13.869], [10.578, 5.706, 17.316], [0.843, 2.815, 17.549]]}, "run_times": ["melt and quench of 2 cells with the learned potential PET-MAD, 64 runs (164 atoms): 2,503 to 6,316 s each on 4 vCPUs (AMD EPYC, Intel Xeon).", "r²SCAN relaxation, 127 runs (164 atoms): 469 to 2,619 s each on 16 vCPUs (AMD EPYC, Intel Xeon).", "HSE06 single point, 4 runs (164 atoms): 750 to 1,124 s each on 16 vCPUs (AMD EPYC, Intel Xeon)."]}